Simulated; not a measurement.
{"material": "I-4 Ni₃P(100) on I4/mmm TaNi₂(001)", "family": "joints between two conductors", "design": {"substrate": "TaNi2", "film": "Ni3P", "fit": 1}, "method": "One abrupt interface between two stoichiometric slabs in vacuum, at 0 K, with the film strained to the substrate. Indices are on the axes of each space group's standard setting. Each crystal was relaxed beforehand in r²SCAN+rVV10 in VASP. The learned potential PET-MAD ranked its faces and endings, and with D3 chose the arrangement, and but for magnetic metals and some other magnets set the film's thinning and inner displacements and each slab's far face, which DFT holds as they are. r²SCAN+rVV10 in our DFT code (PAW, 480 eV, dipole correction) relaxed up to 6 Å on each side of the interface, and the same atoms of each slab alone, for up to three pairs of endings. The values are those of the pair with the highest work of separation less the cost of its two cuts, which is the potential's less what the bare slabs gain in DFT.", "check_against_measurements": {"summary": "The works were compared with published values for 30 pairs. The 6 pairs of solid elements, whose values rest on estimated surface energies, were 0.27 J/m² off (root mean square), but the 24 of a metal on a carbide, nitride or boride, mostly measured as liquid drops and then raised by 28% (the median by which the solid metals' calculated surface energies exceed their liquids' measured surface tensions), were 1.3 J/m² too high on average, and their differences hardly beat predicting none (1.15 against 1.26 J/m²). The work functions of 41 faces, nearly all of elements, were 0.31 eV off, and 0.11 eV too low on average. Works between other compounds, and the distance, are unchecked. About a fifth of the library was added after this comparison: most of its magnets, ordered alloys and semimetals, every crystal of over 24 atoms, and those with Pr, Nd or a noble gas.", "properties": {"work of separation": {"bar": "missed, with an error in a change of 1.18 J/m², against a bar of 0.45 and 1.44 for predicting no change", "least_change_taken_as_resolved": "1.45 J/m²"}, "contact potential": {"bar": "missed, with an error in a change of 0.41 eV, against a bar of 0.30 and 0.82 for predicting no change", "least_change_taken_as_resolved": "0.45 eV"}}}, "warnings": ["Nothing tests how far the two crystals would react in time, or whether this interface could be grown. Other faces, endings or oxygen contents can give very different values."], "substrate": {"formula": "TaNi2", "space_group": "I4/mmm", "lattice_lengths_A": [3.135, 3.135, 7.807], "face": "(001)", "cells_in_the_ending": 1, "outer_planes_before_relaxing": "Ni, Ta at 1.3 Å, Ni at 2.6 Å", "on_the_relaxed_bare_face": "each element's outermost atom lies at a depth of 0.0 Å for Ni and 1.3 Å for Ta", "bare_work_function_eV": 5.19}, "film": {"formula": "Ni3P", "space_group": "I-4", "lattice_lengths_A": [8.844, 8.844, 4.317], "face": "(100)", "cells_in_the_ending": 1, "outer_planes_before_relaxing": "Ni, NiP at 0.4 Å, Ni at 0.7 Å, NiP at 1.3 Å (the cut goes through a plane of Ni₂, and leaves it partly filled, with Ni)", "on_the_relaxed_bare_face": "each element's outermost atom lies at a depth of 0.0 Å for Ni and 0.1 Å for P", "note": "The lattice lengths are the unstrained crystal's, and the bare levels the strained film's.", "bare_work_function_eV": 4.77}, "fit": "1 cell of Ni₃P(100) on 4 of TaNi₂(001), with [001] along [1-10], in 39.3 Å² and 84 atoms; the film is strained by +2.7% and +0.2% in the plane and −1.6% along its normal", "values": {"work_of_separation_J_per_m2": 4.49, "shortest_distance_across_A": 2.14, "contact_potential_eV": -0.42}, "standard_errors": {"work_of_separation_J_per_m2": 0.11, "contact_potential_eV": 0.03, "shortest_distance_across_A": 0.02}, "definitions": {"work_of_separation_J_per_m2": "The energy to part the interface into two relaxed slabs, with the film still strained.", "shortest_distance_across_A": "The shortest distance between an atom of the substrate and one of the film.", "contact_potential_eV": "The film's work function less the substrate's, on the bare faces that join.", "standard_errors": "Rough allowances for tied endings, a field in a slab, charge in r²SCAN's bands or a semimetal's gap on the k-mesh. They aren't statistical, and leave out the method's own error."}, "search": ["the learned potential PET-MAD, with D3's dispersion, relaxed 30 placings of 3 pairs of endings, and has a work of separation of 4.79 J/m² for this one", "TaNi₂ ends, before relaxing and in one cell of its face, in Ni, Ta at 1.3 Å, Ni at 2.6 Å", "Ni₃P ends, before relaxing and in one cell of its face, in Ni, NiP at 0.4 Å, Ni at 0.7 Å, NiP at 1.3 Å (the cut goes through a plane of Ni₂, and leaves it partly filled, with Ni)"], "other_endings": ["in the same DFT with Ni₃P ending in Ni₂, NiP at 0.7 Å, NiP at 1.3 Å, Ni₂ at 1.9 Å (the cut goes through a plane of Ni₃, and leaves it partly filled, with Ni₂), which ranks 0.12 J/m² behind: contact potential −0.44 eV and work of separation 4.36 J/m², with a bare work function of 4.75 eV for Ni₃P and P–Ni nearest across (its joined cell's furthest atom, of Ni, moved 0.65 Å)", "in the same DFT with Ni₃P ending in NiP, Ni at 0.4 Å, Ni₂ at 0.8 Å, Ni at 1.2 Å, which ranks 0.15 J/m² behind: contact potential −0.37 eV and work of separation 4.26 J/m², with a bare work function of 4.82 eV for Ni₃P and P–Ni nearest across (its joined cell's furthest atom, of Ni, moved 0.38 Å)", "another pair of endings ties with the first, in this ranking or in the potential's alone, so its values could have come first"], "bonding": "shortest distance across 2.14 Å (P–Ni, the film's atom first); contacts within 1.17 times their covalent radii and 0.7 Å of both atoms' shortest: P–Ni 10.2 per nm² at 2.14–2.37 Å, Ni–Ni 38.2 per nm² at 2.33–2.90 Å, Ni–Ta 5.1 per nm² at 2.47–2.50 Å", "structure": {"cell_A": [[3.135, 3.135, 0.0], [-6.27, 6.27, 0.0], [0.0, 0.0, 38.4]], "symbols": "Ni Ta Ni Ni Ta Ni Ni Ta Ni Ni Ta Ni Ni Ta Ni Ni Ta Ni Ni Ta Ni Ni Ta Ni Ni Ta Ni Ni Ta Ni Ni Ta Ni Ni Ta Ni Ni Ni P Ni Ni P Ni Ni Ni Ni P Ni Ni P Ni Ni Ni Ni P Ni Ni P Ni Ni Ni Ni P Ni Ni P Ni Ni Ni Ni P Ni Ni P Ni Ni Ni Ni P Ni Ni P Ni Ni", "substrate_atoms": 36, "positions_from_the_learned_potential_A": [[-1.57, 4.7, 7.35], [-0.0, 6.27, 8.58], [-1.57, 4.7, 9.93], [-0.0, 6.27, 11.2], [-1.57, 4.7, 12.5], [-0.02, 6.19, 13.82], [-1.69, 4.7, 15.13], [-0.03, 6.21, 16.41], [-1.74, 4.66, 17.77], [-1.57, 7.84, 7.35], [-3.14, 6.27, 8.58], [-1.57, 7.84, 9.93], [-3.14, 6.27, 11.2], [-1.57, 7.84, 12.5], [-3.14, 6.34, 13.83], [-4.6, 4.68, 15.14], [-3.14, 6.33, 16.43], [-4.46, 4.65, 17.85], [1.56, 1.57, 7.35], [3.13, 3.13, 8.58], [1.57, 1.57, 9.93], [3.13, 3.14, 11.2], [1.57, 1.57, 12.5], [-3.11, 9.33, 13.8], [1.47, 1.59, 15.1], [-3.1, 9.32, 16.35], [1.38, 1.63, 17.7], [1.56, 4.7, 7.35], [-0.0, 3.13, 8.58], [1.57, 4.7, 9.93], [-0.0, 3.14, 11.2], [1.57, 4.7, 12.5], [-0.0, 3.22, 13.8], [-1.46, 1.58, 15.05], [0.0, 3.22, 16.36], [-1.41, 1.6, 17.51], [-3.35, 8.28, 31.05], [0.59, 2.68, 30.71], [-5.01, 6.75, 30.77], [-0.63, 6.71, 30.45], [-3.04, 6.18, 29.97], [0.25, 4.72, 30.17], [-0.71, 0.81, 29.68], [-1.45, 3.21, 29.43], [-2.01, 8.26, 29.08], [1.57, 1.62, 28.8], [-3.09, 4.54, 28.6], [-1.11, 5.55, 28.41], [0.64, 3.9, 27.96], [-0.43, 1.91, 27.81], [-3.29, 6.53, 27.47], [-3.04, 9.26, 27.2], [-1.83, 3.53, 26.99], [-4.23, 4.24, 26.73], [-0.37, 5.18, 26.33], [1.15, 1.99, 26.27], [-1.43, 1.43, 25.76], [-4.49, 6.16, 25.72], [-2.32, 5.43, 25.31], [-2.99, 7.85, 25.05], [-0.46, 3.52, 24.83], [-3.16, 3.23, 24.53], [1.6, 2.97, 24.27], [0.49, 0.89, 24.13], [-4.08, 5.45, 23.61], [-2.0, 6.57, 23.44], [-1.77, 1.81, 23.21], [-1.44, 4.52, 22.89], [-3.42, 8.22, 22.66], [0.43, 2.7, 22.39], [-5.05, 6.7, 22.04], [-3.53, 3.57, 21.99], [-2.94, 6.08, 21.44], [0.18, 4.66, 21.39], [-0.75, 0.79, 21.12], [-1.51, 3.22, 20.59], [-5.05, 5.06, 20.5], [-4.64, 7.87, 20.29], [-3.03, 4.61, 19.73], [-0.9, 5.79, 19.76], [0.58, 3.84, 19.35], [-0.3, 1.9, 19.3], [-3.18, 6.59, 18.91], [-3.17, 9.23, 18.82]], "relaxed_positions_A": [[-1.57, 4.7, 7.35], [-0.0, 6.27, 8.58], [-1.57, 4.7, 9.93], [-0.0, 6.27, 11.2], [-1.57, 4.7, 12.5], [-0.02, 6.21, 13.84], [-1.66, 4.7, 15.14], [-0.02, 6.21, 16.42], [-1.73, 4.65, 17.77], [-1.57, 7.84, 7.35], [-3.14, 6.27, 8.58], [-1.57, 7.84, 9.93], [-3.14, 6.27, 11.2], [-1.57, 7.84, 12.5], [-3.13, 6.33, 13.84], [-4.62, 4.69, 15.15], [-3.13, 6.33, 16.45], [-4.46, 4.65, 17.84], [1.56, 1.57, 7.35], [3.13, 3.13, 8.58], [1.57, 1.57, 9.93], [3.13, 3.14, 11.2], [1.57, 1.57, 12.5], [-3.11, 9.35, 13.8], [1.51, 1.59, 15.1], [-3.1, 9.34, 16.35], [1.39, 1.64, 17.7], [1.56, 4.7, 7.35], [-0.0, 3.13, 8.58], [1.57, 4.7, 9.93], [-0.0, 3.14, 11.2], [1.57, 4.7, 12.5], [-0.0, 3.2, 13.81], [-1.47, 1.57, 15.06], [0.01, 3.22, 16.35], [-1.42, 1.61, 17.51], [-3.36, 8.28, 31.08], [0.57, 2.68, 30.74], [-5.02, 6.75, 30.8], [-0.65, 6.71, 30.48], [-3.05, 6.18, 30.0], [0.23, 4.72, 30.2], [-0.72, 0.81, 29.71], [-1.47, 3.21, 29.46], [-2.02, 8.26, 29.11], [1.56, 1.62, 28.83], [-3.11, 4.54, 28.63], [-1.12, 5.55, 28.44], [0.62, 3.91, 27.99], [-0.45, 1.91, 27.83], [-3.31, 6.53, 27.49], [-3.06, 9.26, 27.22], [-1.85, 3.53, 27.02], [-4.25, 4.24, 26.76], [-0.38, 5.18, 26.36], [1.14, 1.99, 26.3], [-1.44, 1.44, 25.79], [-4.5, 6.17, 25.75], [-2.33, 5.44, 25.34], [-3.01, 7.85, 25.08], [-0.47, 3.53, 24.86], [-3.18, 3.23, 24.56], [1.58, 2.97, 24.3], [0.47, 0.89, 24.16], [-4.1, 5.45, 23.62], [-2.0, 6.57, 23.47], [-1.79, 1.81, 23.24], [-1.45, 4.52, 22.91], [-3.44, 8.22, 22.68], [0.41, 2.7, 22.42], [-5.07, 6.69, 22.05], [-3.52, 3.57, 22.0], [-2.95, 6.08, 21.47], [0.17, 4.65, 21.39], [-0.78, 0.78, 21.13], [-1.52, 3.22, 20.6], [-5.05, 5.05, 20.51], [-4.65, 7.86, 20.31], [-3.02, 4.6, 19.73], [-0.91, 5.78, 19.78], [0.58, 3.84, 19.33], [-0.3, 1.9, 19.32], [-3.18, 6.59, 18.93], [-3.17, 9.23, 18.82]], "largest_force_eV_per_A": 0.014}, "run_times": ["structure search with the learned potential PET-MAD and D3 (84 atoms): 127 s on 16 vCPUs (Intel Xeon).", "r²SCAN+rVV10 relaxation of a slab in our DFT code, 7 runs (36 to 84 atoms): 58 to 331 s each on 16 vCPUs (AMD EPYC, Intel Xeon).", "r²SCAN+rVV10 single point of a slab in our DFT code, 7 runs (36 to 84 atoms): 58 to 441 s each on 16 vCPUs (Intel Xeon)."]}